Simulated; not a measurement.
{"what": "The passage of one Fe atom through monolayer h-BN with a six-atom hole (one ring) whose 6 rim atoms each carry one H.", "series": ["Metals through monolayer h-BN with a six-atom hole (one ring) whose 6 rim atoms each carry one H (the metal changes)", "Fe through openings in monolayer h-BN (the opening changes)", "Fe through sheets with a six-atom hole (one ring) whose 6 rim atoms each carry one H (the sheet changes)"], "method": "Plane-wave PAW DFT in our DFT code, with a smooth cutoff about 510 eV, Gaussian smearing of 0.01 eV, a dipole correction and a search for lower electronic states at each minimum and top. Structures, and every value that names no other method, are from r²SCAN+rVV10 on Γ alone, at its own lattice constant. The values of HSE06+rVV10, rev-vdW-DF2, RPBE are single points at those structures, and not their own minima or saddles. HSE06's rVV10 has our DFT code's own fitted damping. RPBE has no dispersion. The periodic cell is neutral, with one guest, and the sheet free-standing, with no substrate, metal film or field. Energies are static, with no zero-point or thermal terms, and with collinear spin and no spin–orbit coupling.", "search": "The learned potential PET-MAD-S 1.6 proposed the structures: it dropped the atom on up to ten spots of each face (or of one, where they're alike) and put it at 16 random places in the sheet, all within 3.5 Å of the defect's middle, and relaxed 1 way through, of which 1 had its minima relaxed in DFT. The minima and tops given here were then relaxed in r²SCAN+rVV10, with every atom free and the cell fixed, the tops by a climbing elastic band. The atom was also dropped into the widest channel, and straight over the potential's best landing, in r²SCAN+rVV10 itself. The path is the lowest over all those hops, which may be joined through copies by symmetry. Hops that looked far lower than the highest weren't climbed. No path was tried on which the atom stays behind in place of one of the sheet's, so a lower route may exist. Bands were split at their relaxed dips, which then count as stops.", "lab_check": "The barriers are unchecked, as we found no measured one for a metal's passage through a known opening. Against related measurements, mostly on supported sheets or bulk crystals, r²SCAN+rVV10 missed two of our marks. Taking a top under the free atom's energy plus 0.3 eV as passable, it gave 4 of 5 reported outcomes (3 of them inferred with DFT's help), but not the only one that was blocked, Au at bilayer silica. For K on graphene it gave a binding 46% (0.46 eV) stronger, and a height just over 7% lower, than those on graphite, against marks of 25% and 7%. It met our marks on 6 bond lengths in graphene's holes (1.2% off on average; 4 are EXAFS fits of N-doped carbon powders) and on adatoms' sites and magnetism (5 of 6 right, but not Co's site).", "known_errors": "The search can miss a lower path or minimum. A second one, with other random starts and twice the effort, moved 5 of 58 random cases' barriers by over 0.1 eV: one down by 0.4 eV (53%), and four up by 8 to 14%. Another learned potential led DFT to a barrier over 0.1 eV lower in 2 of 27 (by 4 to 5%), and to such a deeper minimum in 1 of 28 (by 7% of its binding). Cells about twice as large moved 10 barriers by 0.05 eV on average (1.5% of their mean, but 45% of the smallest), and their binding energies by up to 7%, though the cases that depend most on the k-mesh weren't among them. In 4 cases VASP, on the same structures, differed by up to 0.02 eV in the barrier (at most 8%) and up to 0.13 eV in the binding energy (29% of that one).", "definitions": "A minimum counts if the guest has pulled none of the sheet's atoms from its place and lies within 4.3 Å of the defect's axis, or else only where no other was found. A landing is the lowest such one that an atom dropped from that side relaxed into, which can lie within the sheet, or at which the proposed paths stopped at over 0.5 Å from the middle on that side, if the way from there has the same top. A barrier is the path's top over that landing, so it leaves out the energy to get away again afterwards. The binding energy is the free atom's and the empty sheet's, less that of the deepest minimum that counts, which needn't lie on the path. A height is over the sheet's middle plane, as that lies about the atom. The solid metal is bcc Fe.", "empty_sheet": {"cell": "B33N33H6", "unstrained_lattice_constant_A": 2.499, "faces_are_alike": true, "widest_straight_channel_radius_to_the_nuclei_A": 1.73, "buckling_A": 0.03, "cell_moment_muB": {"r²SCAN+rVV10": 0.0, "HSE06+rVV10": 0.0, "rev-vdW-DF2": 0.0, "RPBE": 0.0}, "highest_filled_and_lowest_empty_level_from_the_upper_vacuum_eV": {"r²SCAN+rVV10": [-6.09, -1.19], "HSE06+rVV10": [-6.64, -1.07]}, "about": "This is the lowest form that was found from starts near the plain cut. One whose atoms have hopped to other sites could be lower.", "largest_move_as_the_opening_relaxed_A": 0.18}, "free_atom_moment_muB": {"r²SCAN+rVV10": 4.0, "HSE06+rVV10": 4.0, "rev-vdW-DF2": 4.0, "RPBE": 4.0}, "outcome": "In r²SCAN+rVV10 the cell's moment is 4 μB at the upper landing and 2 at the top, so the barrier assumes that the spin changes freely on the way.", "energies": {"barrier_from_above_eV": {"r²SCAN+rVV10": 0.71, "HSE06+rVV10": 1.02, "rev-vdW-DF2": 0.22, "RPBE": 0.37}, "binding_energy_eV": {"r²SCAN+rVV10": 0.71, "HSE06+rVV10": 0.18, "rev-vdW-DF2": 0.56, "RPBE": 0.11}, "top_over_the_free_atom_eV": {"r²SCAN+rVV10": 0.0, "HSE06+rVV10": 0.84, "rev-vdW-DF2": -0.34, "RPBE": 0.25}, "deepest_minimum_over_the_solid_metal_eV": {"r²SCAN+rVV10": 4.17}, "top_over_the_solid_metal_eV": {"r²SCAN+rVV10": 4.88}, "deepest_minimum_over_an_adatom_on_the_perfect_sheet_eV": {"r²SCAN+rVV10": -0.32, "HSE06+rVV10": -0.19, "rev-vdW-DF2": -0.27, "RPBE": -0.26}, "top_over_an_adatom_on_the_perfect_sheet_eV": {"r²SCAN+rVV10": 0.39, "HSE06+rVV10": 0.83, "rev-vdW-DF2": -0.05, "RPBE": 0.11}}, "agreement": {"barrier_from_above": "The 4 functionals span 0.80 eV (113% of r²SCAN+rVV10's value), and agree on the sign.", "binding_energy": "The 4 functionals span 0.60 eV (85% of r²SCAN+rVV10's value), and agree on the sign.", "top_over_the_free_atom": "The 4 functionals span 1.18 eV, and differ in sign."}, "rates": {"about": "log₁₀ of the passages a second of an atom at the upper landing, by Arrhenius's law with an assumed, and not calculated, attempt frequency of 10¹³ per second. It leaves out getting away on the far side, and the atom's leaving by easier ways.", "at_100_C": {"r²SCAN+rVV10": 3.4, "HSE06+rVV10": -0.8, "rev-vdW-DF2": 10.0, "RPBE": 8.0, "spread_in_decades": 10.8}, "at_400_C": {"r²SCAN+rVV10": 7.7, "HSE06+rVV10": 5.4, "rev-vdW-DF2": 11.4, "RPBE": 10.2, "spread_in_decades": 6.0}}, "landing_from_above": {"height_A": 1.5, "nearest_neighbours_A": {"H": [1.9], "B": [2.13]}, "guest_hirshfeld_moment_muB": 3.8, "guest_bader_charge_e": 0.24, "largest_move_of_a_sheet_atom_A": 0.85, "cell_moment_muB": {"r²SCAN+rVV10": 4.0, "HSE06+rVV10": 4.0, "rev-vdW-DF2": 4.0, "RPBE": 4.0}, "highest_filled_and_lowest_empty_level_from_the_upper_vacuum_eV": {"r²SCAN+rVV10": [-3.94, -2.26], "HSE06+rVV10": [-4.19, -2.0]}}, "top_of_the_path": {"height_A": 0.38, "nearest_neighbours_A": {"H": [1.66, 1.71, 1.85], "N": [2.07], "B": [2.42]}, "guest_hirshfeld_moment_muB": 2.37, "guest_bader_charge_e": 0.46, "largest_move_of_a_sheet_atom_A": 1.27, "cell_moment_muB": {"r²SCAN+rVV10": 2.0, "HSE06+rVV10": 2.0, "rev-vdW-DF2": 2.0, "RPBE": 2.0}, "highest_filled_and_lowest_empty_level_from_the_upper_vacuum_eV": {"r²SCAN+rVV10": [-3.39, -2.29], "HSE06+rVV10": [-3.36, -1.99]}, "energy_of_bending_the_sheet_alone_eV": 1.27}, "path": {"about": "From above to below, in r²SCAN+rVV10. Energies count from the landing from above, and the images' include the smearing's entropy.", "steps": [{"minimum_eV": 0.0, "height_A": 1.5, "nearest_neighbours_A": {"H": [1.9], "B": [2.13]}}, {"hop": "climbed", "top_eV": 0.71, "images_height_A": [1.5, 1.15, 0.44, 0.38, 0.43, 0.6], "images_eV": [0.0, 0.07, 0.51, 0.71, 0.35, 0.31], "images_cell_moment_muB": [4.0, 4.0, 2.0, 2.0, 2.0, 2.0]}, {"minimum_eV": 0.31, "height_A": 0.6, "nearest_neighbours_A": {"H": [1.6], "B": [2.05], "N": [2.09]}}, {"hop": "climbed", "top_eV": 0.63, "images_height_A": [0.6, 0.57, 0.02, -0.69, -1.12, -1.51], "images_eV": [0.31, 0.33, 0.63, 0.42, 0.13, 0.0], "images_cell_moment_muB": [2.0, 2.0, 2.0, 4.0, 4.0, 4.0]}, {"minimum_eV": 0.0, "height_A": -1.5, "nearest_neighbours_A": {"H": [1.9], "B": [2.13]}}], "crosses_this_far_from_the_axis_A": 0.9, "higher_paths_tops_eV": [0.98]}, "structures": {"about": "Cartesian positions in Å, from r²SCAN+rVV10, of the guest and of 24 of the sheet's atoms about its way.", "cell": [[14.996, 0.0, 0.0], [-7.498, 12.987, 0.0], [0.0, 0.0, 14.0]], "empty": ["B -1.25 3.62 0.00", "N 0.00 2.95 0.00", "B 2.51 -2.89 0.01", "N 2.56 -1.48 0.01", "B 2.53 1.46 0.01", "N 3.75 0.73 0.01", "B 1.25 3.62 0.00", "N 2.51 2.89 0.01", "B 3.76 -0.72 0.01", "N -3.75 0.73 -0.01", "B -2.51 -2.89 -0.01", "N -1.25 -3.62 -0.01", "B -3.76 -0.72 -0.01", "N -2.56 -1.48 -0.02", "B -2.53 1.46 -0.01", "N -2.51 2.89 0.00", "B 0.00 -2.92 0.00", "N 1.25 -3.62 0.00", "H 0.00 -1.73 -0.01", "H -1.69 -0.97 -0.02", "H -1.50 0.86 -0.01", "H 0.00 1.95 0.01", "H 1.50 0.86 0.01", "H 1.69 -0.97 0.02"], "landing_from_above": ["Fe -0.81 1.63 1.32", "B -1.27 3.64 -0.28", "N 0.00 2.95 -0.39", "B 2.50 -2.89 0.10", "N 2.55 -1.47 0.07", "B 2.53 1.46 -0.21", "N 3.75 0.73 -0.09", "B 1.26 3.63 -0.25", "N 2.51 2.89 -0.23", "B 3.75 -0.73 -0.01", "N -3.75 0.72 0.08", "B -2.51 -2.90 0.23", "N -1.25 -3.62 0.22", "B -3.76 -0.73 0.16", "N -2.56 -1.48 0.28", "B -2.51 1.45 0.04", "N -2.50 2.89 -0.18", "B 0.00 -2.93 0.22", "N 1.24 -3.62 0.15", "H 0.00 -1.73 0.26", "H -1.69 -0.98 0.37", "H -1.47 0.84 -0.27", "H 0.02 2.04 -0.84", "H 1.50 0.86 -0.31", "H 1.68 -0.97 0.10"], "top_of_the_path": ["Fe -0.07 1.04 0.20", "B -1.26 3.65 -0.34", "N 0.02 2.98 -0.51", "B 2.50 -2.90 0.06", "N 2.54 -1.48 0.02", "B 2.45 1.46 0.13", "N 3.70 0.73 0.06", "B 1.26 3.65 -0.20", "N 2.47 2.89 -0.04", "B 3.74 -0.73 0.06", "N -3.70 0.73 0.02", "B -2.51 -2.90 0.19", "N -1.25 -3.63 0.17", "B -3.74 -0.72 0.12", "N -2.55 -1.49 0.22", "B -2.43 1.45 -0.12", "N -2.48 2.89 -0.27", "B 0.00 -2.94 0.16", "N 1.24 -3.63 0.09", "H 0.00 -1.74 0.23", "H -1.68 -0.98 0.23", "H -1.47 0.73 -0.62", "H 0.09 2.20 -1.23", "H 1.53 0.86 0.80", "H 1.67 -0.99 -0.02"]}, "run_times": ["relaxation with r²SCAN+rVV10 in our DFT code (2 atoms): 4 s on 8 vCPUs (AMD EPYC).", "starting structures, relaxed by the learned potential PET-MAD-S 1.6 (72 atoms): 82 s on 4 vCPUs (AMD EPYC).", "r²SCAN+rVV10 relaxations in our DFT code, with searches for lower electronic states, 12 runs (72 to 73 atoms): 33 to 1,075 s each on 16 vCPUs (AMD EPYC, Intel Xeon).", "a search for resting places and paths, by the learned potential PET-MAD-S 1.6 (73 atoms): 289 s on 8 vCPUs (Intel Xeon).", "r²SCAN+rVV10 climbing elastic band in our DFT code, with a search for lower electronic states at its top, 4 runs (73 atoms): 352 to 1,011 s each on 16 vCPUs (AMD EPYC).", "single points in our DFT code, with searches for lower electronic states, by r²SCAN+rVV10, rev-vdW-DF2, RPBE, 4 runs (1 to 73 atoms): 76 to 396 s each on 16 vCPUs (AMD EPYC, Intel Xeon).", "HSE06+rVV10 single point in our DFT code, started from r²SCAN+rVV10's, with searches for lower electronic states, 3 runs (1 to 73 atoms): 22 to 31 s each on one H200.", "HSE06+rVV10 single point in our DFT code, started from r²SCAN+rVV10's, with searches for lower electronic states (73 atoms): 33 s on one H100.", "single points in our DFT code, with searches for lower electronic states, by r²SCAN+rVV10 (72 atoms): 26 s on 16 vCPUs (AMD EPYC).", "r²SCAN+rVV10 relaxation of the solid metal in our DFT code (1 atoms): 9 s on 8 vCPUs (AMD EPYC)."]}